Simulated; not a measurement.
{"formula": "BaIrGe2", "space_group": "Cmcm", "property": "plasma frequency and Fermi velocity", "method": {"name": "r²SCAN", "program": "The DFT code and BoltzTraP2 26.3.1", "known_error": "In our tests on 28 metals, its plasma frequencies missed the measured ones by 13% in the median and were mostly too high, most of all in the magnets Fe and FeSn, at 1.7 and 2.6 times the measured."}, "notes": ["BoltzTraP2 interpolated the bands from 1326 irreducible k-points. The sums over the Fermi surface are at 300 K, without spin–orbit coupling. The plasma frequency is Drude's, unscreened. All electrons are taken to have one mean free path λ, which isn't calculated. Correlations that make electrons heavier are left out."], "values": {"plasma_frequency_eV": 4.0, "rms_fermi_velocity_1e5_m_per_s": 6.08, "resistivity_times_mean_free_path_1e-16_ohm_m2": 19.6, "lowest_plasma_frequency_eV": 2.47, "highest_plasma_frequency_eV": 5.14, "resistivity_times_mean_free_path_along_best_axis_1e-16_ohm_m2": 12.1, "resistivity_times_mean_free_path_along_worst_axis_1e-16_ohm_m2": 39.3}, "structure": {"cell": {"a": 4.115, "b": 12.499, "c": 7.131}, "sites": [["Ba", "4c", 0, 0.055, 0.25], ["Ir", "4c", 0, 0.7834, 0.25], ["Ge", "8f", 0, 0.3254, 0.0522]], "relaxed_in": "r²SCAN", "starting_structure": "a calculated one from the Alexandria database"}, "ground_state": {"method": "r²SCAN", "program": "dft", "energy_above_hull_meV_per_atom": 62, "magnetic_order": "none"}, "notes_on_the_results": {"notes": ["The plasma frequency is 5.14 eV along a, 3.93 along c and 2.47 along b, with a root mean square of 4.00. On their own k-mesh, these sums have 0.38 states per eV and atom at the Fermi level.", "The resistivity times λ is 12.1 × 10⁻¹⁶ Ω m² along a, 21.9 along c and 39.3 along b, with a harmonic mean of 19.6."]}, "run_times": {"this_property": ["r²SCAN single point with band energies (8 atoms, 240 k-points, bands at 83 k-points): 25 s on 4 vCPUs (AMD EPYC).", "r²SCAN single point with band energies, 6 runs (8 atoms, 240 k-points): from 13 s (bands at 192 k-points) to 31 s (bands at 1,326 k-points) on 16 vCPUs (AMD EPYC), summing to 1.8 min.", "BoltzTraP2, band interpolation and Boltzmann transport, 4 runs (8 atoms, 5 bands): from 3 s (83 irreducible k-points) to 11 s (1,326 irreducible k-points) on 4 vCPUs (AMD EPYC), summing to 23 s.", "Together these used 32 vCPU-minutes."]}}